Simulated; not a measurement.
{"formula": "TiAl3", "space_group": "I4/mmm", "property": "core-level shift in X-ray photoemission", "of": {"line": "Ti 2p", "reference": "titanium, in space group 194"}, "method": {"name": "r²SCAN without spin–orbit coupling, with a core electron lifted to the Fermi level on one atom in a supercell of 144 atoms, and the valence electrons relaxed (ΔSCF). Our own script subtracts the reference crystal's result", "program": "VASP 6.6.1", "known_error": "In our tests on 43 lines of metals it missed the measured shifts by 0.3 eV on average, and Pd's and Pt's in intermetallics were about 0.6 too high."}, "notes": ["The sites of Ti are numbered as the structure lists them, and a value without a site is the mean over its atoms.", "A positive shift is a higher binding energy than the reference's. The initial-state part is from the level's depth in the ground state, and the screening part is positive where the hole is screened less well than in the reference. Satellites, vibrations and surfaces are left out.", "The level's depth is from the crystal's own cell, and the screening part from two runs of the supercell with the same settings, with the hole and without. There the hole's atom is a species of its own, and the others may have softer PAW files.", "The reference was calculated at its measured structure."], "structure": {"cell": {"a": 3.853, "c": 33.607}, "sites": [["Ti", "4e", 0, 0, 0.0583], ["Ti", "4e", 0, 0, 0.3136], ["Al", "4c", 0, 0.5, 0], ["Al", "4d", 0, 0.5, 0.25], ["Al", "4e", 0, 0, 0.1873], ["Al", "4e", 0, 0, 0.4377], ["Al", "8g", 0, 0.5, 0.1236]], "relaxed_in": "r²SCAN", "starting_structure": "a calculated one from the Materials Cloud three-dimensional crystals database, as copied in the data set Massive Atomic Diversity"}, "values": {"binding_energy_from_the_fermi_level_eV": 453.6, "binding_energy_shift_eV": -0.2, "initial_state_part_eV": -0.22, "screening_part_eV": 0.02, "binding_energy_from_the_fermi_level_by_site_eV": {"Ti1": 453.67, "Ti2": 453.53}, "binding_energy_shift_by_site_eV": {"Ti1": -0.13, "Ti2": -0.27}, "initial_state_part_by_site_eV": {"Ti1": -0.16, "Ti2": -0.28}, "screening_part_by_site_eV": {"Ti1": 0.04, "Ti2": 0.0}, "counted_from": "the Fermi level", "reference_counted_from": "the Fermi level"}, "ground_state": {"method": "r²SCAN", "program": "our DFT code", "energy_above_hull_meV_per_atom": 0, "magnetic_order": "none"}, "run_times": {"this_property": ["VASP, r²SCAN ground state with its core levels, 2 runs: 37 s (2 atoms, 6,776 k-points) and 2.8 min (16 atoms, 324 k-points) on 16 vCPUs (AMD EPYC).", "VASP, r²SCAN ΔSCF core-level binding energy from a ground state and a core-hole run, 3 runs: from 8.3 min (36 atoms, 4×4×4 k-mesh) to 49 min (144 atoms, 16 k-points) on 16 vCPUs, summing to 1.7 h.", "Together these used 28 vCPU-hours.", "Its runs, timed or not, include those on its reference."]}}